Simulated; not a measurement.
{"formula": "SrNiGe2Si", "space_group": "I4mm", "property": "Bader charges", "method": {"name": "r²SCAN, with Bader's analysis of the density", "program": "our DFT code", "known_error": "In our tests on over 100 crystals, our DFT code's and VASP's mean charges of an element differed by 0.01 e in the median, and by about 0.3 e at most, in perchlorates, where our DFT code's match a calculation with all the electrons."}, "notes": ["A Bader charge is not an oxidation state: in a salt it's usually smaller, and in an alloy it also counts how the atoms share the space.", "Our own script averages the atoms' charges, and gives any maximum of the density on a bond between two like atoms of a non-metal or metalloid to those atoms.", "Electrons between the atoms, as in an electride, count as an atom's unless the density has a maximum there."], "structure": {"cell": {"a": 4.323, "c": 9.809}, "sites": [["Sr", "2a", 0, 0, 0], ["Ni", "2a", 0, 0, 0.3577], ["Ge", "4b", 0, 0.5, 0.2484], ["Si", "2a", 0, 0, 0.5909]], "relaxed_in": "r²SCAN", "starting_structure": "a calculated one from the Open Quantum Materials Database"}, "values": {"mean_charges_e": {"Sr": 1.36, "Ni": -0.48, "Ge": -0.28, "Si": -0.33}, "mean_basin_volumes_Å3": {"Sr": 17.2, "Ni": 15.5, "Ge": 19.6, "Si": 19.8}}, "ground_state": {"method": "r²SCAN", "program": "our DFT code", "energy_above_hull_meV_per_atom": 90, "magnetic_order": "none"}, "run_times": {"this_property": ["Our DFT code, r²SCAN single point with Bader charges (5 atoms, 972 k-points): 17 s on 4 vCPUs (AMD EPYC)."]}}